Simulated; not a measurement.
{"formula": "Mn2FeSnO6", "space_group": "P1", "property": "magnetocrystalline anisotropy and orbital moments", "method": {"name": "r²SCAN with spin–orbit coupling, in the projected form, by second variation, without the spins' canting", "program": "dft", "known_error": "Our tests hardly cover such a crystal, and so don't give its error. r²SCAN has no unique form for spins that can tilt. On 60 random magnets with small cells, in the DFT code but with older PAW data and coarser k-meshes, the spin–orbit part in its multicollinear form, which we trust less, differed from the projected form's by a median of 21%, and had the other sign for 6."}, "notes": ["The anisotropy field is 2K/M, the magnetic hardness is √(K/μ₀M²), and the bound on the energy product is for a coercivity as large as that field.", "The anisotropy is for 0 K, and includes the dipolar energy. We haven't tested the orbital moments against measurements.", "The remaining notes are on the crystal's structure and ground state.", "In our tests on oxides, the gap in r²SCAN with a U missed measured ones by 0.5 eV on average, and was about as often too wide as too narrow.", "r²SCAN+U can choose the wrong magnetic order, or give one to a crystal that really has none."], "caution": "Some of these results are doubtful; see the notes after them.", "values": {"anisotropy_constant_MJ_per_m3": 0.66, "anisotropy_energy_meV_per_magnetic_atom": 0.15, "easy_axis": "[1 0.93 0.61]", "hard_axis": "[1 −0.76 0.44]", "direction_is_clear_of_the_known_error": null, "anisotropy_field_T": 3.9, "magnetic_hardness_parameter": 2.15, "bound_on_the_energy_product_kJ_per_m3": 35, "spin_magnetisation_T": 0.42, "orbital_moments_μB": {"spins along [1 0.93 0.61]": {"Mn1": -0.002, "Mn2": -0.021, "Fe": 0.022}, "spins along [−0.29 −0.27 1]": {"Mn1": -0.002, "Mn2": -0.004, "Fe": 0.023}}}, "structure": {"cell": {"a": 5.2, "b": 5.17, "c": 5.504, "alpha": 89.78, "beta": 117.76, "gamma": 118.32}, "sites": [["Mn", "1a", 0, 0, 0], ["Mn", "1a", -0.017, 0.4958, 0.4709], ["Fe", "1a", 0.5619, 0.7878, 0.3562], ["Sn", "1a", 0.569, 0.2875, 0.8526], ["O", "1a", 0.0875, 0.41, 0.1849], ["O", "1a", 0.0888, 0.2127, 0.6635], ["O", "1a", 0.4743, 0.0664, 0.1502], ["O", "1a", 0.4886, 0.9038, 0.6608], ["O", "1a", 0.7816, 0.5822, 0.6595], ["O", "1a", 0.7654, 0.6746, 0.1784]], "relaxed_in": "r²SCAN+U (U = 1.7 eV on Mn and 2.5 eV on Fe)", "starting_structure": "a calculated one from the Alexandria database"}, "ground_state": {"method": "r²SCAN+U", "program": "dft", "energy_above_hull_meV_per_atom": 73, "magnetic_order": "ferrimagnetic"}, "notes_on_the_results": {"notes": ["In the calculated order, spins are opposed in all of the Fe–Mn1 pairs at 3.01 Å and in all of the Fe–Mn2 pairs at 3.03 Å. An element's sites are numbered as they come in the structure. The real crystal's pattern can be another.", "These values may be far off, even in sign, since it is an insulator whose Mn has 4 of one spin's d orbitals, and none of the other's, over 80% full.", "Spin–orbit coupling is added to the collinear state by second variation. In r²SCAN the spin moments within atomic spheres are Mn1 3.96, Mn2 3.40, Fe −3.77, O1 −0.10, O3 −0.08, O5 −0.04, O6 −0.10 μB. This calculation leaves out the U, so its moments and gap differ from the ground state's. The magnetic atoms are taken to be those of Mn1, Mn2 and Fe. Without spin–orbit coupling, and on a rough k-mesh, the gap is about 0.4 eV.", "The easiest direction comes out as [1 0.93 0.61]. Spins along [−0.29 −0.27 1] cost 0.151 meV per magnetic atom more, and along [1 −0.76 0.44], the hardest, 0.178. The barrier between the first two is K = 0.66 MJ/m³, to within about 0.02 from the k-points and their smearing. In our tests on insulators semilocal functionals have missed by as much as this K, so which direction is easiest is in some doubt.", "In meV per magnetic atom, the energy along [−0.29 −0.27 1] less that along [1 0.93 0.61] is made of +0.155 from spin–orbit coupling in second variation and −0.004 from the dipolar fields between the atoms (without a sample's shape). Half the change in each element's spin–orbit energy is Mn +0.193, Fe −0.029, Sn −0.003, O −0.005. That splits what two elements cause together equally between them, and would add up to the first part if second order were exact.", "Orbital moments are means over a site's atoms, projected on orthogonalised (Löwdin) atomic orbitals, in second variation, and positive where parallel to the atom's spin.", "The dipolar part is summed over the spin density of the run without spin–orbit coupling. It leaves out each atom's field on itself, taking an atom to be all the points that lie nearest to it. With touching spheres as the atoms, it would be +0.002 meV per magnetic atom, in place of −0.004.", "In its projected form, r²SCAN sees the spin density only along the direction that is being tested, so a tilt of the spins away from that direction has no exchange field. Symmetry lets the spins cant when they lie along some of these directions. The projected form leaves out the energy of that canting, which can exceed the whole anisotropy, and reverse its sign. Second variation in the multicollinear form, which includes canting but can also give an ion a false anisotropy, above all one of spin ½, would make the whole energy along [−0.29 −0.27 1] less that along [1 0.93 0.61] +0.134 meV per magnetic atom, in place of +0.151.", "The finest k-mesh has 1,200 points, with a smearing of 0.05 eV. The directions are compared by their free energies at that smearing. The PAW data and the cutoff, of 594 eV, are the defaults of the DFT code."]}, "run_times": {"this_property": ["r²SCAN single point (10 atoms, 150 k-points, spin-polarised): 32 s on 4 vCPUs (Intel Xeon).", "NumPy and SciPy, dipolar sum over the spin density: 5 s on 4 vCPUs (Intel Xeon).", "r²SCAN single point with force-theorem magnetic anisotropy, continued from the converged state, 2 runs (10 atoms, 150 k-points, 1,200-point k-mesh for the non-self-consistent bands, spin-polarised): 5.9 to 7.6 min each on 4 vCPUs (Intel Xeon).", "Together these used 56 vCPU-minutes."]}}